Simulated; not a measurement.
{"formula": "ErMoO4Cl", "space_group": "C2/m", "property": "point defect", "of": {"defect": "Cl vacancy"}, "method": {"name": "r²SCAN supercell at one k-point, searched from several starting structures in PBEsol, corrected for its size, and set against HSE06's band edges", "program": "VASP 6.6.1, with our DFT code for the band edges and the permittivity, and pydefect 0.10.1 for the correction", "known_error": "Seven anion vacancies' levels were 0.6 eV from measured ones on average; formation energies were 0.5 eV off for Schottky and Frenkel pairs, nearly all in halides, and a like calculation of neutral oxygen vacancies was 0.8 eV off."}, "notes": ["Charges from +1 to −1 were calculated, in a supercell of 56 atoms whose images lie 9.9 Å apart. There, at one mean-value k-point, away from Γ, VASP relaxed five defect structures with PBEsol, and then, with r²SCAN, the best at each charge that the defect held. A relaxation stops, often at its first step in the second functional, once it is predicted to gain under 4 meV more in the first or 8 meV in the second, and that gain is counted. One that runs out of steps may have up to 50 meV left. The size correction (after Kumagai and Oba) uses a static permittivity of 8.2 to 10.2 by axis.", "Aligned by the mean electrostatic potential, HSE06's valence-band top lies 0.51 eV below r²SCAN's, and its conduction-band bottom 0.34 eV above r²SCAN's, whose gap is 2.91 eV with the supercell's settings. The 4f electrons of Er are held in the core, so any band edge, level or trapping that they would bring is left out. Unless it is said below, a deep level stays put while those edges move, so its depth changes by that edge's shift.", "In such a compound of Mo, HSE06's gap may be too wide as well as too narrow, and the levels' depths err with it. The edges' error also passes into the formation energies of charged states, and of those with a shallow or localised carrier.", "The remaining notes are on the crystal's structure and ground state.", "Er is calculated as trivalent, with its 4f electrons held in the core, so their moment and levels are left out. Its PAW file is pslibrary's, regenerated with an added f projector that was set by agreement with VASP.", "The gap in r²SCAN is usually too narrow, but the 4f levels that are left out, above all Pr's and Tb's, can really lie inside a wide gap, and make the real one narrower still."], "values": {"host_band_gap_eV": 3.76, "stable_charges": [1, 0], "further_charges_may_be_stable": true, "transition_levels": [{"charges": "+1/0", "above_valence_band_eV": 2.45, "below_conduction_band_eV": 1.3, "kind": "electron localised at the defect"}], "formation_energy_with_fermi_level_at_valence_band_top_eV": {"+1": -1.92, "0": 0.53}, "formation_energy_with_fermi_level_in_mid_gap_eV": -0.05, "growth_for_these_energies": {"favours_the_defect": "most", "chemical_potentials_from_elements_at_0_K_eV": {"Cl": -1.47}, "in_equilibrium_with": ["solid MoO₂ from the Materials Project", "solid Er₂MoO₆ from the Materials Project"]}, "opposite_growth": {"chemical_potentials_from_elements_at_0_K_eV": {"Cl": -1.2}, "in_equilibrium_with": ["Cl₂ gas at 1000 K and 1 bar"], "adds_to_formation_energy_eV": 0.27}, "unpaired_electrons": {"+1": 0, "0": 1}, "capture_of_a_carrier": {"charge_before": 0, "captures": "hole", "zero_phonon_line_eV": 2.45, "relaxation_energy_eV": 1.18, "mean_phonon_energy_meV": 74, "huang_rhys_factor": 16.0, "classical_barrier_to_nonradiative_capture_eV": 0.34, "emission_peak_if_radiative_eV": 1.27, "emission_width_at_300_K_eV": 0.74}}, "structure": {"cell": {"a": 10.157, "b": 7.162, "c": 6.785, "beta": 107.41}, "sites": [["Er", "4i", 0.2229, 0, 0.1105], ["Mo", "4i", 0.3626, 0, 0.7314], ["O", "4i", 0.2954, 0, 0.4636], ["O", "4i", 0.4569, 0, 0.1989], ["O", "8j", 0.2006, 0.309, 0.1534], ["Cl", "4i", 0.0093, 0, 0.7645]], "relaxed_in": "r²SCAN", "starting_structure": "a calculated one from the Materials Project"}, "ground_state": {"method": "r²SCAN", "program": "our DFT code", "energy_above_hull_meV_per_atom": 0, "magnetic_order_without_4f_moments": "none"}, "notes_on_the_results": {"notes": ["At the level (+1/0) the electron is localised on a single Mo (one with 4 O neighbours). Its energy is taken from the orbital that it fills, in the distorted cell with that orbital empty, since r²SCAN would spread it out, and moves with the conduction-band bottom from r²SCAN to HSE06. It isn't known whether the defect can turn negative, since no starting structure put a second electron into the first one's distortion.", "At a charge of +1, its 2 nearest Er (at first 2.68 to 2.74 Å away) move about 0.2 Å outwards, its 5 nearest O (at first 3.02 to 3.23 Å away) move about 0.1 Å inwards, and its nearest Cl (at first 3.26 Å away) moves about 0.6 Å inwards. At a charge of 0 the defect has the localised electron. 68% of its orbital is on one Mo, with 15% in all on two O nearby. The Mo's 4 bonds to O, of 1.73 to 1.79 Å, lengthen by between 0.02 and 0.10 Å.", "At a charge of 0 the defect can capture a hole from the valence-band top, which frees 2.45 eV. The atoms then move, by 2.8 amu^½ Å in mass-weighted distance, and give 1.18 eV to phonons, so the emission peaks at 1.27 eV. Of that relaxation, 0.34 eV is the correction for the cell's size, mostly for the ions' polarisation beyond it. The motion and its forces are only those within the cell. By the forces that set off that motion, the phonons' mean energy is 74 meV, and so the Huang–Rhys factor is 16. That makes the band 0.69 eV wide at half its height in the cold, and 0.74 eV at 300 K. The two states' parabolas cross 0.34 eV up, which is the classical barrier to capture without light. Any error in HSE06's gap passes into these energies. Stiff modes rule the phonons' mean energy, so the Huang–Rhys factor is a lower bound. The hole is taken from its band's edge, though by this method it first traps itself in this crystal, by 0.87 eV, which would lower the zero-phonon line by as much. In our tests in GaN, this method's emission peaks were 0.15 to 0.9 eV too low.", "By this method an electron also traps itself in the perfect crystal, by 0.76 eV, so no more than the rest of its depth binds it to the defect.", "Cl₂ and O₂ are taken as no richer than at 1000 K and 1 bar, and all else is at 0 K. With the Fermi level less than 1.92 eV above the valence-band top its energy is below zero, so it would form until it had pushed the Fermi level back."]}, "run_times": {"this_property": ["Our DFT code, r²SCAN single point (14 atoms, 48 k-points): 9 s on 4 vCPUs (AMD EPYC).", "Our DFT code, HSE06 single point with band energies (14 atoms, 48 k-points, bands at 5 k-points): 2.3 min on 16 vCPUs (AMD EPYC).", "Our DFT code, r²SCAN single point with band energies (14 atoms, 84 k-points, bands at 4 k-points): 12 s on 4 vCPUs (AMD EPYC).", "Our DFT code, r²SCAN DFPT Γ-point phonons, permittivity and Born charges with their ground state (14 atoms, 48 k-points): 4.8 min on 16 vCPUs (AMD EPYC).", "pydefect, finite-size charge corrections, 11 runs: 2 to 3 s each on 4 vCPUs, summing to 26 s.", "Its runs, timed or not, include those on the perfect crystal, and any on an element, but not those behind its hull of competing phases."]}}